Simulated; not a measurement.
{"formula": "CaAl12O19", "space_group": "P6_3/mmc", "property": "core-level binding energy in X-ray photoemission", "of": {"line": "Al 2p3/2"}, "method": {"name": "HSE06 without the valence electrons' spin–orbit coupling, with a core electron taken out of one atom in a supercell of 192 atoms, and the valence electrons relaxed (ΔSCF)", "program": "dft", "known_error": "In our tests without moments, this calculation in HSE06 missed 25 measured lines of B to Ti by 0.45 eV on average, mostly on the low side."}, "notes": ["The hole leaves the supercell charged. The DFT code adds 0.36 eV for its periodic images, with the electrons' permittivity of 3.1 that it gives in r²SCAN.", "Counted from the valence band's top, an energy tells as much of that top as of the atom's charge, and a spectrum that is counted from the Fermi level would lie higher.", "The sites of Al are numbered as the structure lists them, and a value without a site is the mean over its atoms.", "The energies are the calculation's own, with no measured line to set their scale. In the supercell, the DFT code's search for a lower state of the electrons was off. Satellites, vibrations and surfaces are left out.", "The remaining notes are on the crystal's structure and ground state.", "The gap in r²SCAN is typically 20 to 30% too narrow, by our tests."], "structure": {"cell": {"a": 5.562, "c": 21.818}, "sites": [["Ca", "2c", "1/3", "2/3", 0.25], ["Al", "2a", 0, 0, 0], ["Al", "2b", 0, 0, 0.25], ["Al", "4f", "1/3", "2/3", 0.5283], ["Al", "4f", "1/3", "2/3", 0.6912], ["Al", "12k", 0.1683, 0.3366, 0.1095], ["O", "4e", 0, 0, 0.1502], ["O", "4f", "1/3", "2/3", 0.0546], ["O", "6h", 0.8184, 0.6368, 0.25], ["O", "12k", 0.155, 0.31, 0.5523], ["O", "12k", 0.4966, 0.9932, 0.1494]], "relaxed_in": "r²SCAN", "starting_structure": "a calculated one from the Materials Project"}, "values": {"binding_energy_from_the_valence_band_top_eV": 71.61, "binding_energy_from_the_valence_band_top_by_site_eV": {"Al1": 71.98, "Al2": 71.21, "Al3": 72.62, "Al4": 70.94, "Al5": 71.51}, "counted_from": "the valence band's top"}, "ground_state": {"method": "r²SCAN", "program": "dft", "energy_above_hull_meV_per_atom": 2, "magnetic_order": "none"}, "notes_on_the_results": {"notes": ["The same calculation in plain r²SCAN gives a mean of 73.98 eV. Part of that difference is the core's own, and alike in all of the element's crystals."]}, "run_times": {"this_property": ["HSE06 single point (64 atoms, 12 k-points): 2.3 min on 16 vCPUs (Intel Xeon).", "r²SCAN DFPT permittivity and Born charges with their ground state (64 atoms, 32 k-points, 32-point k-mesh for the field's response in a reduced basis): 9.4 min on 16 vCPUs (Intel Xeon).", "pydefect, image-charge correction: 2 s on 4 vCPUs (AMD EPYC).", "HSE06 ΔSCF core-level binding energy from a ground state and a spin-polarised core-hole run, 5 runs (192 atoms, 4 k-points): 18 to 41 min each on 32 vCPUs, summing to 2.5 h.", "r²SCAN single point (64 atoms, 12 k-points): 28 s on 4 vCPUs (Intel Xeon).", "r²SCAN ΔSCF core-level binding energy from a ground state and a spin-polarised core-hole run, 5 runs (192 atoms, 4 k-points): 60 s to 3.0 min each on 16 vCPUs, summing to 8.8 min.", "Together these used 87 vCPU-hours."]}}